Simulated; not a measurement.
{"formula": "K2CaYbBi2", "space_group": "P-4m2", "property": "refractive index and optical absorption", "method": {"name": "r²SCAN+rVV10 by independent particles, moved to HSE06's gap, without excitons, local fields, phonons or spin–orbit coupling", "program": "dft", "known_error": "We have no test on compounds of ytterbium, and in our tests on 54 other crystals with direct gaps over 1.2 eV, it missed the refractive index measured below the gap by 3% on average."}, "notes": ["The onsets share the error of HSE06's gap. In our tests on two compounds of divalent ytterbium, HSE06's gap without spin–orbit coupling was 0.3 and 0.85 eV narrower than the measured one.", "HSE06 puts ytterbium's filled 4f levels too high, so a gap that starts from them is too narrow, and far too narrow with the coupling.", "The remaining notes are on the crystal's structure and ground state.", "r²SCAN binds trivalent Yb too weakly, by about 0.6 eV for each Yb atom beyond its usual error, and divalent YbCl₂ by 0.4, in our tests against measurement.", "r²SCAN puts ytterbium's filled 4f states too high, so the real gap may be much wider than r²SCAN's.", "With spin–orbit coupling a gap in r²SCAN+rVV10 is usually too narrow, so it needn't be nearer the real one than the gap without."], "caution": "Some of these results are doubtful; see the notes after them.", "values": {"refractive_index_at_long_wavelengths": 2.53, "electronic_permittivity": 6.38, "refractive_index_at_589_nm": 2.52, "refractive_index_at_589_nm_by_polarisation": {"across c": 2.53, "along c": 2.52}, "birefringence_at_long_wavelengths": 0.114, "birefringence_at_589_nm": 0.013, "abbe_number": null, "onset_of_direct_absorption_at_1_per_μm_eV": 1.54, "onset_above_band_gap_eV": 0.24, "onset_of_direct_absorption_at_10_per_μm_eV": 1.7, "direct_absorption_at_589_nm_per_μm": 7.8, "efficiency_of_an_ideal_solar_cell_0.5_μm_thick_by_direct_absorption_percent": 26.2}, "structure": {"cell": {"a": 5.319, "c": 8.406}, "sites": [["K", "2g", 0, 0.5, 0.3648], ["Ca", "1a", 0, 0, 0], ["Yb", "1b", 0.5, 0.5, 0], ["Bi", "2g", 0, 0.5, 0.7898]], "relaxed_in": "r²SCAN+rVV10", "starting_structure": "a calculated one from the Open Quantum Materials Database"}, "ground_state": {"method": "r²SCAN+rVV10", "program": "dft", "energy_above_hull_meV_per_atom": 7, "magnetic_order": "none"}, "notes_on_the_results": {"notes": ["The shift to HSE06's gap, of 1.26 eV, is probably set by d or f levels. It would then be false for the other transitions, and this spectrum far from the real one.", "Every transition is moved up by 1.26 eV, which makes the least direct gap 1.44 eV, as in HSE06. The band gap in HSE06 is 1.30 eV, and without phonons nothing is absorbed between the two.", "The transition across r²SCAN+rVV10's least direct gap, at Γ, is weak: its Kane energy 2|p|²/m is 0.01 eV, as a mean over polarisations (0.02 across c and 0.00 along c). That is summed over the 5 transitions within about 0.03 eV of the lowest. The first transition at that point whose mean Kane energy is 1 eV or more lies 1.71 eV higher.", "The polarisations' onsets lie close together: their spread, from where one reaches 1 per μm to where all do, is 0.05 eV.", "Up to 8 eV, the mean ε₂, smoothed by 0.1 eV, has peaks of 3.1 at 1.8 eV and 14 at 4.6 eV.", "Light of 589 nm lies above the direct gap, so the index there is the real part of a complex one, which we haven't tested and which can change fast with the wavelength. The mean index doesn't rise from 656 nm to 486, where it is 2.59 and 2.55, so it has no Abbe number.", "The mean indices, the absorption, its onsets and the efficiency are from n and k averaged over the three principal polarisations, whose permittivities are the eigenvalues of the complex tensor. The electronic permittivity is the mean of those eigenvalues in the static limit, and so needn't be the mean index squared. At 589 nm the three polarisations have indices of 2.52, 2.53 and 2.53, and coefficients 4πk/λ of 4.8, 9.3 and 9.3 per μm. Where the polarisations differ much, a real film or powder can be far from their mean, depending on its grains' size and orientation.", "Sunlight (AM1.5G) offers 35.9 mA/cm² above the band gap of 1.30 eV, of which a film 500 nm thick on a mirror, with no reflection at its front, absorbs 28.7 by direct transitions. With only the radiative loss of a perfect absorber with that gap, a film's efficiency would be 26.2%. That is as uncertain as the absorption near the edge.", "The shift exceeds the gap that it corrects, so the strength of the absorption near the edge is uncertain. If p, d or f levels of Bi form a band edge, spin–orbit coupling mixes them, which can brighten a weak or forbidden transition, though not one that parity forbids. r²SCAN+rVV10 misplaces the f levels of Yb, so the transitions from or to them are unreliable.", "Spin–orbit coupling, which is left out, narrows the least direct gap by 0.55 eV, and may move the onsets by as much. The absorption at 589 nm could then be much stronger. A solar cell's efficiency could be far from this one."]}, "run_times": {"this_property": ["HSE06 single point with band energies (6 atoms, 64 k-points, bands at 1 k-point): 62 s on 16 vCPUs (Intel Xeon).", "r²SCAN+rVV10 single point with independent-particle optics (6 atoms, 150 k-points, 75-point k-mesh for the optics, 92 bands, k·p interpolation between the k-points): 26 s on 4 vCPUs (AMD EPYC).", "r²SCAN+rVV10 single point with independent-particle optics (6 atoms, 150 k-points, 1 k-point for the optics, 19 empty bands): 19 s on 4 vCPUs (AMD EPYC).", "Together these used 20 vCPU-minutes."]}}